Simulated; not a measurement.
{"formula": "CaAlB3O7", "space_group": "Cmme", "property": "spin–orbit splittings at the band edges", "method": {"name": "r²SCAN with spin–orbit coupling", "program": "dft", "known_error": "In our tests on 11 semiconductors with no atom heavier than tellurium, r²SCAN's split-off energies were typically 5% under the measured ones (in Carrier and Wei, arXiv:cond-mat/0403409), while its gaps are usually too narrow, and its spin splittings have had only one test against measurement (Sakano et al., arXiv:1205.3005)."}, "notes": ["The bands, and so the gap, were made self-consistent with spin–orbit coupling, with no atom moved.", "The crystal has an inversion, which with time reversal keeps every level twofold, so no band's spins are split.", "The remaining notes are on the crystal's structure and ground state.", "The gap in r²SCAN is typically 20 to 30% too narrow, by our tests."], "structure": {"cell": {"a": 7.959, "b": 11.717, "c": 4.368}, "sites": [["Ca", "4e", 0.25, 0.25, 0], ["Al", "4c", 0, 0, 0], ["B", "4b", 0.25, 0, 0.5], ["B", "8m", 0, 0.1367, 0.4578], ["O", "4g", 0, 0.25, 0.329], ["O", "8m", 0, 0.1313, 0.7761], ["O", "16o", 0.1466, 0.073, 0.3]], "relaxed_in": "r²SCAN", "starting_structure": "a measured one from the Crystallography Open Database"}, "values": {"r²SCAN_gap_without_the_coupling_eV": 5.94, "r²SCAN_gap_with_the_coupling_eV": 5.94, "valence_top_at": "Γ", "conduction_bottom_at": "Γ", "valence_spin_splitting_meV": 0, "valence_spin_splitting_coefficient_α_eV_Å": 0, "conduction_spin_splitting_meV": 0, "conduction_spin_splitting_coefficient_α_eV_Å": 0}, "ground_state": {"method": "r²SCAN", "program": "dft", "energy_above_hull_meV_per_atom": 0, "magnetic_order": "none"}, "notes_on_the_results": {"notes": ["Without the coupling, neither edge is a threefold level that lies clear of the other bands, so no split-off energy is given."]}, "run_times": {"this_property": ["r²SCAN+SOC single point with band energies (24 atoms, 54 k-points, with a search for the band edges): 3.3 min on 16 vCPUs (Intel Xeon)."]}}